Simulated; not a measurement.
{"formula": "MgHfN2", "space_group": "R-3m", "property": "orbital make-up of the electronic states", "method": {"name": "r²SCAN, with Löwdin's projections of the states", "program": "our DFT code", "known_error": "In our tests on 61 crystals, our DFT code and VASP agreed within 0.05 eV on a centre and 1 point on a share nine times in ten, but another choice of orbitals often changes a share by 10 to 60% of itself, and typically moves a centre by 0.1 eV, or by 0.3 for an early metal's d and 0.7 for a metal's p."}, "notes": ["Our DFT code projects the states on free atoms' orbitals, made orthogonal by Löwdin's method, and our own script averages over energy, so counts and shares are approximate.", "A shell's centre is the mean energy of the middle 80% of its filled states, over all its element's atoms, and its marks are the means around their 10% and 90% points. Its count includes its share of the bonds, so a formally empty shell has one too.", "What a shell has below the lowest energy that is counted, as in the 2s bands of N, O and F, is left out, so its count can be short.", "Energies are from the valence-band top, and states are counted down to −12 eV. A shell may have gaps between its marks, so its centre is a mean and needn't be a level. Weight in a distant band can pull a mark far out, and the centre too.", "The shares of the highest filled and the lowest empty state are means over any states that are degenerate with them. Those within 0.3 eV can differ, since a flatter band nearby can outweigh that state.", "The rest of the states lies in shells that aren't named, such as most elements' outer s, or in no orbital, as between the atoms. Most metals' empty p shells aren't projected on, so their neighbours' counts and shares take in part of that weight.", "These states are calculated without spin–orbit coupling, which would split Hf 5d.", "The remaining notes are on the crystal's structure and ground state.", "The gap in r²SCAN is typically 20 to 30% too narrow, by our tests."], "values": {"filled_shells": {"Hf 5d": {"electrons_per_atom": 2.1, "centre_eV": -3.37, "lower_mark_eV": -5.1, "upper_mark_eV": -1.7}, "N 2p": {"electrons_per_atom": 4.5, "centre_eV": -2.55, "lower_mark_eV": -4.7, "upper_mark_eV": -0.8}}, "shares_within_0.3_eV_of_the_valence_band_top_percent": {"N 2p": 95, "Hf 5d": 2, "the rest": 4}, "shares_within_0.3_eV_of_the_conduction_band_bottom_percent": {"Hf 5d": 72, "N 2p": 17, "the rest": 11}, "shares_of_the_highest_filled_state_percent": {"N 2p": 97, "the rest": 3}, "shares_of_the_lowest_empty_state_percent": {"Hf 5d": 75, "N 2p": 15, "the rest": 10}}, "structure": {"cell": {"a": 3.182, "c": 15.351}, "sites": [["Mg", "3a", 0, 0, 0], ["Hf", "3b", 0, 0, 0.5], ["N", "6c", 0, 0, 0.2456]], "relaxed_in": "r²SCAN", "starting_structure": "a calculated one from the Alexandria database"}, "ground_state": {"method": "r²SCAN", "program": "our DFT code", "energy_above_hull_meV_per_atom": 13, "magnetic_order": "none"}, "notes_on_the_results": {"notes": ["The remaining notes are on the crystal's structure and ground state.", "The crystal lies 13 meV per atom above another structure of this formula, one built by analogy with a form of MgZrN₂, in space group I4_1/amd."]}, "run_times": {"this_property": ["Our DFT code, r²SCAN single point with density of states (4 atoms, 9×9×9 k-mesh, 20×20×20 k-mesh for the density of states): 9 s on 4 vCPUs (AMD EPYC)."]}}